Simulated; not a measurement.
{"formula": "Ca5Ni15B4", "space_group": "P6_3/mmc", "property": "surface energy and work function", "of": {"face": "(0 0 0 1)", "terminations": ["Ni, with Ca at 0.51 Å, 3 Ni at 2.15 Å and 2 B at 3.52 Å beneath it as cut", "Ca, with 3 Ni at 1.64 Å, 2 B at 3.01 Å, Ca at 3.11 Å, 3 Ni at 4.39 Å, CaNi2 at 6.39 Å, 3 Ni at 8.38 Å, Ca at 9.66 Å, 2 B at 9.76 Å, 3 Ni at 11.13 Å, Ca at 12.77 Å, Ni at 13.28 Å, Ca at 13.79 Å, 3 Ni at 15.43 Å and 2 B at 16.80 Å beneath it as cut"]}, "method": {"name": "r²SCAN on a slab", "program": "dft", "known_error": "In our r²SCAN tests, work functions were 0.2 eV too low on average and up to 0.7 (37 faces of 16 crystals), and five elements' mean surface energies within 21% of measurement; compounds' are untested."}, "notes": ["The slab has no spin, so any moment that Ni would take up at the face is left out.", "The surface stress is rough: in our test on one face of a metal, it went from 0.8 to 1.9 N/m with the mesh and the thickness.", "The cut breaks 40.8 Ca–Ni (2.96 to 3.05 Å), 13.6 Ca–Ca (3.09 Å) and 13.6 Ni–Ni (2.59 Å) bonds per nm², for the two new faces together.", "The slab's two sides differ, so its energy and stress are their means, and any pair of numbers is in the order of the terminations.", "The slab is bare and stoichiometric. A learned potential (PET-OMat) chose its cut and starting positions, from which r²SCAN relaxed it, with its middle held. A reconstruction may have been missed, and no other thickness was tried."], "values": {"mean_surface_energy_J_per_m2": 1.31, "work_function_eV": [3.12, 1.81], "mean_tensile_surface_stress_averaged_over_directions_N_per_m": 2.0, "outer_atoms_move_out_from_slab_middle_A": [{"Ni": -0.32}, {"Ca": 0.02}]}, "structure": {"cell": {"a": 5.05, "c": 27.585}, "sites": [["Ca", "2c", "1/3", "2/3", 0.25], ["Ca", "4f", "1/3", "2/3", 0.0185], ["Ca", "4f", "1/3", "2/3", 0.1313], ["Ni", "2a", 0, 0, 0], ["Ni", "2b", 0, 0, 0.25], ["Ni", "2d", "1/3", "2/3", 0.75], ["Ni", "12k", 0.1639, 0.3278, 0.578], ["Ni", "12k", 0.1673, 0.3346, 0.6777], ["B", "4e", 0, 0, 0.1284], ["B", "4f", "1/3", "2/3", 0.6267]], "relaxed_in": "r²SCAN", "starting_structure": "a measured one from the Crystallography Open Database", "slab": {"atoms": 48, "thickness_A": 27.6, "surface_cell": {"a": 5.05, "b": 5.05, "gamma": 120.0}}}, "ground_state": {"method": "r²SCAN", "program": "dft", "energy_above_hull_meV_per_atom": 0, "magnetic_order": "none"}, "notes_on_the_results": {"notes": ["Another cut of this face gives 1.28 J/m²."]}, "run_times": {"this_property": ["The learned potential PET-OMat, first guess at the structure, which DFT may not use (48 atoms): 11 s on 4 vCPUs (Intel Xeon).", "The learned potential PET-OMat, screening and relaxations of candidate slabs, 6 runs: from 7 s (at most 112 atoms) to 3.3 min (at most 144 atoms, 4 faces) on 16 vCPUs (AMD EPYC), summing to 9.1 min.", "r²SCAN relaxation in a fixed cell, 5 runs (cell with vacuum): from 1.7 min (48 atoms, 64 k-points, 4 steps) to 23 min (144 atoms, 16 k-points, 5 steps) on 16 vCPUs (Intel Xeon), summing to 57 min.", "r²SCAN single point, 9 runs: from 48 s (48 atoms, 363 k-points) to 20 min (144 atoms, 22 k-points, cell with vacuum) on 16 vCPUs (Intel Xeon), summing to 59 min.", "Together these used 33 vCPU-hours.", "These runs were for 5 cuts of its faces together."]}}